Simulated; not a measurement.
{"material": "amorphous Ta₆₁Mg₃₉ oxide", "nominal_atomic_percent": {"Mg": 13.38, "O": 65.69, "Ta": 20.93}, "how_its_cells_were_made": "The learned potential PET-MAD-S 1.6 cooled 6 melts of about 97 atoms (starting temperature 3900 to 4400 K) at 86 to 97 K/ps, with its pressure corrected to DFT's, to 45% of their starting temperature, and then to 300 K in a few ps. VASP, in r²SCAN+rVV10 without spin, then relaxed each glass's atoms and volume at 0 K. Springs kept the hot anions from pairing. So fast a quench leaves more disorder than a real glass has, and the composition may really crystallise or unmix.", "cell": "Number 5 of 6. One cell's values scatter about the glass's.", "atoms_in_the_cell": {"Mg": 13, "O": 63, "Ta": 20}, "structure": {"method": "A learned potential's quench, last relaxed in r²SCAN+rVV10 by our DFT code.", "cubic_cell_side_angstrom": 10.477, "positions_angstrom": {"Mg": [[6.07, 9.24, 2.75], [6.52, 0.95, 4.5], [6.03, 3.71, 2.04], [2.31, 1.25, 6.18], [3.1, 8.42, 3.95], [8.5, 3.56, 3.96], [0.5, 9.86, 1.8], [5.99, 3.28, 6.22], [0.88, 6.54, 2.75], [7.97, 9.39, 7.67], [2.91, 4.25, 1.52], [3.19, 7.95, 8.37], [0.73, 2.37, 0.6]], "O": [[4.56, 7.04, 4.54], [0.54, 0.83, 6.87], [4.18, 10.36, 10.24], [3.23, 9.98, 5.23], [2.49, 0.17, 1.78], [7.02, 7.65, 1.67], [1.16, 4.84, 8.87], [2.63, 2.17, 4.52], [2.61, 3.04, 10.41], [4.1, 4.28, 6.29], [1.61, 8.69, 7.25], [9.06, 6.2, 1.14], [6.18, 5.7, 6.0], [9.11, 9.24, 1.09], [4.3, 8.57, 2.31], [7.58, 2.32, 2.52], [1.72, 8.19, 1.89], [1.5, 4.31, 5.99], [4.12, 5.01, 8.87], [7.25, 9.15, 9.56], [5.16, 1.99, 9.31], [4.26, 2.72, 1.92], [6.19, 10.45, 7.87], [9.86, 7.21, 9.59], [1.64, 7.18, 4.55], [4.98, 0.56, 3.31], [6.85, 6.63, 9.71], [6.95, 4.02, 7.81], [8.87, 5.0, 8.79], [0.13, 10.06, 3.74], [5.96, 9.49, 5.21], [8.53, 4.7, 5.57], [7.83, 10.26, 3.34], [10.0, 1.11, 1.46], [1.92, 8.93, 9.75], [10.38, 4.85, 3.48], [9.63, 3.6, 0.06], [2.55, 6.46, 7.2], [6.47, 10.35, 1.15], [4.76, 8.25, 7.13], [9.98, 8.46, 5.92], [1.57, 2.85, 2.39], [7.41, 7.68, 4.3], [6.6, 4.11, 0.05], [5.09, 1.51, 5.99], [7.64, 2.31, 5.37], [1.37, 0.99, 9.66], [4.11, 7.47, 10.18], [7.42, 4.91, 2.95], [8.48, 10.39, 5.96], [2.79, 4.86, 3.59], [5.48, 3.81, 4.08], [7.66, 1.51, 10.23], [9.63, 9.73, 8.67], [8.84, 2.22, 7.95], [3.2, 0.2, 7.81], [1.26, 5.48, 1.03], [10.01, 6.18, 6.94], [4.68, 5.31, 1.39], [9.7, 7.55, 3.32], [2.74, 2.61, 7.75], [10.2, 2.48, 4.79], [7.57, 7.54, 7.01]], "Ta": [[3.42, 1.44, 2.91], [8.08, 6.58, 2.79], [9.23, 1.62, 6.26], [2.55, 4.56, 7.61], [10.39, 5.42, 10.21], [6.01, 7.6, 5.81], [3.18, 8.84, 0.85], [8.32, 7.9, 0.03], [9.21, 9.14, 4.37], [8.18, 0.81, 1.62], [4.35, 5.09, 4.66], [0.89, 10.07, 8.43], [1.15, 3.63, 4.11], [0.92, 7.19, 6.26], [4.63, 10.27, 6.5], [3.26, 1.7, 9.35], [5.23, 5.79, 10.17], [8.1, 5.59, 7.05], [6.06, 0.3, 9.78], [7.93, 3.38, 9.38]]}}, "density": {"method": "The volume that VASP's r²SCAN+rVV10 gave after the learned potential's quench.", "known_error": "It was 4% from the measured density (root mean square) in 45 oxide glasses and dense films.", "g_per_cm3": 7.14}, "thermal_conductivity": {"method": "Calculated by the harmonic theory of Allen and Feldman, in r²SCAN+rVV10 without spin, by our plane-wave PAW DFT code. That relaxed the cell's atoms again at its volume, to 0.003 eV/Å, and found its force constants by perturbation theory, at 500 eV and Γ. They were interpolated to 4×4×4 wavevectors, with the long-ranged forces of the Born charges. A mode's diffusivity sums its couplings to the others by the heat flux, and we gave that sum's delta function a Gaussian's standard deviation of 1.2 meV, which is four spacings of the lower half of the modes. The modes have Bose–Einstein statistics, and the structure is frozen at every temperature. Anharmonicity, the long free paths of sound waves, any electrons' heat and a film's interfaces are left out.", "known_error": "It usually reads low, and it failed its check on films. For about 55 bulk oxide glasses at room temperature, it gave a median 0.8 of the measured value, and 0.65 to 1.1 for eight in ten. About a quarter of those were measured as diffusivities, which we multiplied by our own heat capacities. For 19 oxide and nitride films the median was 0.8 too, but that range was 0.5 to 1.6, and it predicted the changes between one laboratory's films no better than assuming none. In–Zn and In–Ga–Zn oxides read 0.45 to 0.75, and no oxide of Hf or Zr could be checked. Other temperatures are nearly unchecked, and the cold values can be much lower still, as Si₃N₄'s was at 100 K.", "at_300_k_w_per_m_k": 0.838, "along_x_y_and_z_at_300_k_w_per_m_k": [0.811, 0.874, 0.83], "by_temperature_w_per_m_k": {"100 K": 0.397, "150 K": 0.568, "200 K": 0.69, "250 K": 0.776, "300 K": 0.838, "400 K": 0.917, "500 K": 0.961, "600 K": 0.988}}, "dielectric_response": {"method": "Perturbation theory in r²SCAN+rVV10 by our DFT code, on a shifted 2×2×2 mesh, with the ions' part from the harmonic modes at Γ. One soft mode can dominate that part in a cell.", "known_error": "These weren't themselves checked against measurements. In 356 oxide cells both constants were a median 2% above those of a method in VASP, whose static constant erred by about 25% against measured oxides. That one was 1.6 to 1.8 times too high for five of nine films with much La or Zr, and only 0.4 to 0.6 of the four highest measured constants, those of Nb₂O₅, SrTa₂O₆, LaLuO₃ and a bismuth borate.", "electronic_dielectric_constant": 4.07, "static_dielectric_constant": 18.8, "mean_born_charges_e": {"Mg": 2.36, "O": -2.31, "Ta": 5.75}}, "run_times": ["r²SCAN+rVV10 relaxation, perturbation theory with a field and Allen–Feldman sums in our DFT code (96 atoms): 425 s on 16 vCPUs (AMD EPYC)."]}